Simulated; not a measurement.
{"formula": "MgCoSnO4", "space_group": "Imma", "property": "electric field gradients and quadrupole couplings", "method": {"name": "r²SCAN+U (U = 2.3 eV on Co)", "program": "dft", "known_error": "In our tests on 74 crystals, none a known magnet or with a U, 83 quadrupole couplings lay typically 10% from the measured ones, but small ones can be far off, and in four salts with nearly degenerate d orbitals Fe's Mössbauer splittings were mostly 1.6 to 3 times too large."}, "notes": ["The gradients are for atoms at rest. Vzz is the tensor's principal value of largest size. A coupling is the size of eQVzz/h, for the isotope's tabulated quadrupole moment Q (Stone, IAEA, INDC(NDS)-0833, 2021). A site's number counts its element's sites in the structure's order.", "Spin–orbit coupling is left out, which can move the gradients at and beside Sn. In our tests it moved some heavy elements' by next to nothing, and Bi's in Bi₂Se₃ by over half.", "The gradients are those of the magnetic state, whose order, uneven filling of the orbitals or slight distortion can give a site a gradient or an asymmetry that the structure's symmetry forbids. Where it makes a site's atoms differ, the largest is given. An NQR line leaves out the hyperfine field of that order, which would split it.", "The remaining notes are on the crystal's structure and ground state.", "In our tests on oxides, the gap in r²SCAN with a U missed measured ones by 0.5 eV on average, and was about as often too wide as too narrow.", "r²SCAN+U can choose the wrong magnetic order, or give one to a crystal that really has none."], "caution": "The crystal's structure or ground state is in some doubt; see the notes after the results.", "structure": {"cell": {"a": 6.03, "b": 6.221, "c": 8.714}, "sites": [["Mg", "4e", 0, 0.25, 0.6369], ["Co", "4c", 0.25, 0.25, 0.25], ["Sn", "4a", 0, 0, 0], ["O", "8h", 0, 0.0151, 0.2335], ["O", "8i", 0.2327, 0.25, 0.0007]], "relaxed_in": "r²SCAN+U (U = 2.3 eV on Co)", "starting_structure": "a calculated one from the Alexandria database"}, "values": {"sites": {"Mg": {"Vzz_1e21_V_per_m2": 0.31, "asymmetry": 0.41, "isotope": "25Mg", "quadrupole_coupling_size_MHz": 1.5, "highest_NQR_line_MHz": 0.438}, "Co": {"Vzz_1e21_V_per_m2": -10.5, "asymmetry": 0.77, "Vzz_axis": "at 69° to its shortest bond (to O)", "isotope": "59Co", "quadrupole_coupling_size_MHz": 107, "highest_NQR_line_MHz": 21.5}, "Sn": {"Vzz_1e21_V_per_m2": -9.07, "asymmetry": 0.7}, "O1": {"Vzz_1e21_V_per_m2": 4.08, "asymmetry": 0.26, "isotope": "17O", "quadrupole_coupling_size_MHz": 2.53, "highest_NQR_line_MHz": 0.748}, "O2": {"Vzz_1e21_V_per_m2": -3.7, "asymmetry": 0.66, "isotope": "17O", "quadrupole_coupling_size_MHz": 2.29, "highest_NQR_line_MHz": 0.642}}}, "ground_state": {"method": "r²SCAN+U", "program": "dft", "energy_above_hull_meV_per_atom": 6, "magnetic_order": "antiferromagnetic"}, "notes_on_the_results": {"notes": ["By Löwdin's projections, Co's d orbitals hold 7.25 electrons, and dxy + dx²−y² − (dxz + dyz)/2 − dz² is −0.45, with z along the axis of Vzz. These counts move charge from anions to cations, so they compare only between sites with like neighbours, and to about 0.03 electron. A positive imbalance makes Vzz more positive, but uneven p orbitals, which aren't counted, often outweigh it.", "The remaining notes are on the crystal's structure and ground state.", "The electrons with a U may settle in several states, and this is the lowest that a search found in this cell."]}, "run_times": {"this_property": ["r²SCAN+U single point with electric field gradients (28 atoms, 108 k-points, spin-polarised): 44 s on 16 vCPUs (AMD EPYC).", "r²SCAN+U single point (28 atoms, 108 k-points, spin-polarised): 57 s on 16 vCPUs (AMD EPYC).", "Together these used 27 vCPU-minutes."]}}